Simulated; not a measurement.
{"formula": "CaMnO2Cl", "space_group": "C2/m", "property": "relaxed structure and formation energy", "method": {"name": "r²SCAN+U (U = 1.7 eV on Mn)", "program": "dft", "known_error": "On oxides and halides with a U in our tests, it missed measured formation enthalpies by 0.03 eV per atom and volumes by 1% on average. Its competing phases and elements may have used any of our builds. Put on one zero, their energies agreed within 0.13 meV per atom in nine of ten, but about one magnetic run in fifty ended in another state."}, "notes": ["A learned potential took the relaxation's first steps, and DFT finished it. No distortion of lower symmetry was looked for, except any that an order of spins or orbitals brings, so the crystal may be unstable against one.", "The hull is built from a list of measured and predicted phases of these elements, in the same method. Most of those were relaxed by a learned potential and then loosely by DFT, which in a few left the potential's cell as it was.", "The energies of the metals with a U, and of O₂, F₂ and Cl₂, each have a shift that is fitted to measured formation enthalpies.", "A label such as O1 counts that element's sites, in the structure's order.", "The formation energy is relative to fcc Ca, Mn's fitted energy, O₂'s fitted energy and Cl₂'s fitted energy.", "Our list of phases has no other structure of this formula, so none was compared.", "In our tests on oxides, the gap in r²SCAN with a U missed measured ones by 0.5 eV on average, and was about as often too wide as too narrow.", "r²SCAN+U can choose the wrong magnetic order, or give one to a crystal that really has none."], "caution": "Some of these results are doubtful; see the notes after them.", "values": {"formation_energy_eV_per_atom": -2.533, "energy_above_hull_meV_per_atom": 13, "band_gap_eV": 1.52, "gap_is_direct": false, "least_direct_gap_eV": 1.62, "density_g_per_cm3": 3.33, "volume_Å3_per_atom": 16.22, "magnetic_order": "antiferromagnetic", "kind_of_order_is_decided_in_this_method": true, "net_moment_μB_per_formula_unit": 0.0, "dimensions_of_bonding": 3, "is_polar": false, "nearest_neighbours_Å": {"Mn–O": 1.87, "Ca–O": 2.29, "Ca–Cl": 2.84}, "neighbours": {"Ca": "3 O (2 at 2.29 and 1 at 2.39 Å) and 4 Cl (1 at 2.84, 1 at 2.90 and 2 at 2.93 Å)", "Mn": "5 O at 1.87 to 2.06 Å [MnO₅ square pyramid]", "O1": "3 Mn (1 at 1.92 and 2 at 1.97 Å) and 1 Ca at 2.39 Å", "O2": "2 Mn at 1.87 and 2.06 Å (92° apart) and 2 Ca at 2.29 Å", "Cl": "4 Ca (1 at 2.84, 1 at 2.90 and 2 at 2.93 Å)"}, "shortest_distances_of_other_pairs_Å": {"Mn–Mn": 2.83, "Ca–Mn": 3.17, "Ca–Ca": 3.8}, "lowest_mixture_of_other_formulas": [{"formula": "CaMn2O4", "space_group": "Pbcm", "share_of_atoms": 0.7, "formation_energy_eV_per_atom": -2.469}, {"formula": "CaCl2", "space_group": "Pbcn", "share_of_atoms": 0.3, "formation_energy_eV_per_atom": -2.724, "structure_is_from": "the Materials Project"}], "energy_above_that_mixture_meV_per_atom": 13}, "structure": {"cell": {"a": 9.826, "b": 3.803, "c": 8.922, "beta": 103.35}, "sites": [["Ca", "4i", 0.1034, 0, 0.2939], ["Mn", "4i", 0.3525, 0, 0.9755], ["O", "4i", 0.1947, 0, 0.0682], ["O", "4i", 0.4746, 0, 0.8424], ["Cl", "4i", 0.1641, 0, 0.6212]], "relaxed_in": "r²SCAN+U (U = 1.7 eV on Mn)", "before_relaxation": {"source": "a calculated one, made by putting other elements into a structure from the Materials Project or the Crystallography Open Database and relaxing it with the learned potential PET-OMat", "space_group": "C2/m", "cell": {"a": 10.074, "b": 3.853, "c": 8.973, "beta": 103.58}, "sites": [["Ca", "4i", 0.1035, 0, 0.2947], ["Mn", "4i", 0.3523, 0, 0.9756], ["O", "4i", 0.1945, 0, 0.0672], ["O", "4i", 0.4724, 0, 0.8408], ["Cl", "4i", 0.1633, 0, 0.6196]]}}, "notes_on_the_results": {"notes": ["Through its 3 O and 4 Cl, Ca shares edges with 5 Ca and 2 Mn, and corners with 4 Ca and 3 Mn. Through its 5 O, Mn shares edges with 2 Ca and 3 Mn, and corners with 3 Ca and 2 Mn (Mn–O–Mn 149°).", "Occupations of the d shells' natural orbitals, out of 1 for each spin, with U = 1.7 eV on Mn: Mn, majority 1.00, 0.99 × 2, 0.98, 0.46 and minority 0.25, 0.14, 0.10, 0.09, 0.08.", "The electrons with a U may settle in several states, and this is the lowest that a search found in this cell.", "The band gap is indirect, from a point near k = (0, 0.14, 0.5) to the zone-boundary point k = (1, 0, −0.5). The least direct gap lies at the zone-boundary point k = (1, 0, −0.5). Here k is in the reciprocal axes of the conventional cell."]}, "run_times": {"relaxation_and_ground_state": ["r²SCAN+U single point, 11 runs (spin-polarised): from 6 s (10 atoms, 36 k-points, light settings) to 20 s (20 atoms, 40 k-points, light settings) on 4 vCPUs (AMD EPYC), summing to 2.0 min.", "r²SCAN+U single point, 9 runs (spin-polarised): from 6 s (20 atoms, 49 k-points, light settings) to 15 s (10 atoms, 240 k-points) on 16 vCPUs (AMD EPYC), summing to 90 s.", "r²SCAN+U search for the lowest filling of the orbitals, 2 runs (10 atoms, 25 k-points, spin-polarised, light settings): 11 to 19 s each on 4 vCPUs (AMD EPYC).", "r²SCAN+U relaxation, 2 runs (10 atoms, spin-polarised, 6 steps): 10 s (60 k-points) and 13 s (120 k-points) on 16 vCPUs (AMD EPYC).", "r²SCAN+U single point with band energies, 2 runs (10 atoms, 240 k-points, spin-polarised): 18 s (bands at 114 k-points) and 18 s (bands at 21 k-points) on 16 vCPUs (AMD EPYC).", "Together these used 50 vCPU-minutes."]}}